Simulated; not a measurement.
{"formula": "Sn2Te5", "space_group": "C2/m", "property": "phonon spectrum", "method": {"name": "harmonic phonons by finite displacements in r²SCAN+rVV10", "program": "The DFT code for the forces and phonopy 4.13 for the interpolation, with our own scripts for the force constants and sums", "known_error": "In our tests of r²SCAN on insulators without moments, the highest optical frequency at Γ, without any longitudinal shift, was typically 1.3% from the measured one (91 crystals) and the entropy at 298 K 1.2% (62), with nine in ten within about 6 and 4%, but one soft polar mode was 30% too low."}, "notes": ["The force constants are from frozen waves at 6 distinct wavevectors, on a superlattice that is at least 8 Å across.", "The LO–TO splitting is from Born charges and ε∞ found by perturbation theory with r²SCAN.", "The optical frequencies at Γ are without the shift of the longitudinal modes.", "The sums over the modes are given whether or not the crystal survives to each temperature, and leave out anharmonicity and thermal expansion.", "An instability between the calculated wavevectors could be missed, as could a weak one to a uniform strain.", "The Debye temperature is that of a Debye spectrum with the same mean frequency, and can lie far from the usual one, which rests on the sound waves.", "The dispersion's lines are in the reciprocal axes of the conventional cell, and run from Γ up to the wave that doubles the primitive cell. A point with * is interpolated, which is least sure for the lowest branches, and can make a real mode imaginary. At ζ = 0 the longitudinal modes have their shift for that direction. On a superlattice under 10 Å across, a low mode with * can be off by half or more, as one was in our test of HfVGe. Here the interpolation may well make the lowest modes too soft.", "A negative frequency is an imaginary one.", "Wavevectors q are in the reciprocal axes of the conventional cell.", "The values leave out spin–orbit coupling."], "caution": "Some of these results are doubtful; see the notes after them.", "values": {"has_imaginary_modes": false, "highest_frequency_cm-1": 179, "optical_frequencies_at_gamma_cm-1": [24, 39, 51, 52, 55, 69, 76, 86, 96, 103, 113, 117, 122, 122, 137, 152, 173, 173], "highest_longitudinal_frequency_at_gamma_cm-1": 175, "frequencies_at_zone_boundary_cm-1": {"q = (1, 0, 0)": [16, 21, 34, 34, 40, 43, 43, 62, 63, 63, 91, 94, 100, 114, 120, 129, 136, 140, 148, 170, 178], "q = (0, 0, 1/2)": [16, 26, 27, 30, 36, 41, 50, 60, 67, 74, 96, 96, 101, 113, 117, 122, 127, 140, 153, 169, 179], "q = (1, 0, 1/2)": [24, 26, 31, 33, 35, 40, 41, 64, 66, 67, 88, 94, 102, 114, 120, 125, 136, 143, 146, 174, 174], "q = (1/2, 1/2, 0)": [26, 32, 43, 44, 47, 61, 64, 66, 68, 75, 86, 92, 96, 111, 120, 125, 130, 133, 135, 164, 171], "q = (1/2, 1/2, 1/2)": [31, 32, 38, 49, 52, 60, 61, 66, 66, 75, 87, 90, 97, 114, 121, 125, 129, 132, 136, 165, 170]}, "dispersion_cm-1": {"(ζ, 0, 0)": {"ζ = 0": [0, 0, 0, 29, 39, 51, 52, 55, 71, 76, 86, 96, 103, 113, 117, 122, 122, 137, 152, 173, 175], "ζ = 1/4*": [-5, 7, 15, 30, 39, 50, 51, 56, 69, 74, 87, 96, 103, 113, 121, 122, 124, 136, 151, 171, 177], "ζ = 1/2*": [-3, 13, 28, 32, 39, 46, 48, 59, 66, 69, 88, 95, 102, 113, 121, 125, 131, 136, 150, 170, 178], "ζ = 3/4*": [12, 18, 33, 36, 37, 43, 45, 61, 63, 65, 90, 94, 100, 114, 120, 128, 135, 138, 149, 170, 178], "ζ = 1": [16, 21, 34, 34, 40, 43, 43, 62, 63, 63, 91, 94, 100, 114, 120, 129, 136, 140, 148, 170, 178]}, "(0, ζ, 0)": {"ζ = 0": [0, 0, 0, 24, 40, 51, 52, 69, 76, 86, 96, 97, 103, 117, 122, 122, 136, 137, 152, 173, 173], "ζ = 1/4*": [2, 25, 30, 50, 52, 60, 65, 71, 71, 81, 83, 90, 109, 109, 118, 126, 130, 136, 142, 167, 172], "ζ = 1/2*": [26, 30, 42, 46, 48, 60, 64, 66, 67, 77, 86, 92, 96, 111, 120, 124, 130, 134, 135, 165, 171], "ζ = 3/4*": [17, 37, 37, 42, 51, 53, 62, 64, 68, 81, 85, 87, 99, 113, 121, 127, 129, 135, 142, 169, 171], "ζ = 1": [16, 21, 34, 34, 40, 43, 43, 62, 63, 63, 91, 94, 100, 114, 120, 129, 136, 140, 148, 170, 178]}, "(0, 0, ζ)": {"ζ = 0": [0, 0, 0, 24, 39, 51, 52, 55, 69, 76, 93, 96, 103, 113, 117, 122, 128, 137, 155, 173, 175], "ζ = 1/8*": [6, 8, 11, 25, 38, 50, 51, 56, 69, 75, 93, 96, 103, 113, 117, 122, 128, 137, 155, 172, 177], "ζ = 1/4*": [12, 15, 21, 26, 36, 48, 50, 58, 68, 75, 94, 96, 102, 113, 117, 122, 128, 138, 154, 170, 178], "ζ = 3/8*": [15, 22, 27, 31, 33, 44, 50, 59, 67, 74, 95, 96, 102, 113, 117, 122, 127, 140, 153, 169, 179], "ζ = 1/2": [16, 26, 27, 30, 36, 41, 50, 60, 67, 74, 96, 96, 101, 113, 117, 122, 127, 140, 153, 169, 179]}}, "density_of_states": {"bin_width_cm-1": 10, "percent_of_modes": [1, 3, 5, 8, 7, 5, 12, 5, 7, 7, 3, 6, 11, 8, 2, 0, 4, 5]}, "mean_frequency_cm-1": 89, "mean_frequency_by_element_cm-1": {"Sn": 96, "Te": 87}, "debye_temperature_of_the_mean_frequency_K": 172, "widest_gap_cm-1": 7, "branch_groups": [{"branches": 19, "range_cm-1": [0, 156], "kinetic_energy_percent": {"Te": 74, "Sn": 26}}, {"branches": 2, "range_cm-1": [163, 179], "kinetic_energy_percent": {"Sn": 50, "Te": 50}}], "zero_point_energy_meV_per_atom": 16.6, "vibrational_free_energy_meV_per_atom": {"50 K": 14, "100 K": 4, "200 K": -30, "298 K": -77, "600 K": -264, "1000 K": -572}, "vibrational_entropy_J_per_K_mol_atoms": {"50 K": 11.9, "100 K": 24.7, "200 K": 40.6, "298 K": 50.2, "600 K": 67.5, "1000 K": 80.2}, "isochoric_heat_capacity_J_per_K_mol_atoms": {"50 K": 15.0, "100 K": 21.3, "200 K": 23.9, "298 K": 24.5, "600 K": 24.8, "1000 K": 24.9}, "isochoric_specific_heat_at_298_K_J_per_g_K": 0.196, "mean_on_site_force_constant_N_per_m": {"Sn": 83, "Te": 70}, "rms_displacement_along_one_axis_at_298_K_Å": null, "rms_displacement_along_one_axis_at_0_K_Å": null, "rms_displacement_by_axis_at_298_K_Å": null}, "structure": {"cell": {"a": 14.419, "b": 4.288, "c": 9.673, "beta": 124.97}, "sites": [["Sn", "4i", 0.3779, 0, 0.6386], ["Te", "2a", 0, 0, 0], ["Te", "4i", 0.1191, 0, 0.5709], ["Te", "4i", 0.3899, 0, 0.0872]], "relaxed_in": "r²SCAN+rVV10", "starting_structure": "a calculated one from the Alexandria database"}, "ground_state": {"method": "r²SCAN+rVV10", "program": "dft", "energy_above_hull_meV_per_atom": 74, "magnetic_order": "none"}, "notes_on_the_results": {"notes": ["No mode is imaginary at the wavevectors that were calculated. Between them the interpolation dips to 5i cm⁻¹ in a few modes, which is probably its own error. Calculated directly at q = (2/5, 0, 0), where it gave 5i, the lowest mode is 11 cm⁻¹.", "The zone's boundary is listed only where a wave doubles the cell. The softest mode there has 73% of its kinetic energy on Te and 27% on Sn, and moves the atoms mostly along c.", "The displacements are unsettled and may be far off, and the sums at 50 to 200 K are less sure than the rest, since they rest on the longest waves, which the interpolation makes too soft.", "The remaining notes are on the crystal's structure and ground state.", "In r²SCAN+rVV10, a gap as narrow as this crystal's is often half the real one, or less."]}, "run_times": {"this_property": ["r²SCAN+rVV10 single point, 73 runs: from 14 s (7 atoms, 256 k-points) to 2.5 min (35 atoms, 75 k-points) on 16 vCPUs (AMD EPYC), summing to 52 min.", "r²SCAN DFPT permittivity and Born charges with their ground state (7 atoms, 180 k-points, 400-point k-mesh for the density and further k-points of its own for the field's response): 3.1 min on 16 vCPUs (AMD EPYC).", "phonopy, phonon spectrum and thermal properties from given force constants (7 atoms): 2 s on 4 vCPUs (Intel Xeon).", "phonopy, phonon density of states from given force constants (7 atoms): 1 s on 4 vCPUs (Intel Xeon).", "phonopy, phonon dispersion from given force constants (7 atoms): 1 s on 4 vCPUs (Intel Xeon).", "Together these used 15 vCPU-hours."]}}